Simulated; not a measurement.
{"formula": "La5Zn2Te", "space_group": "I4/mcm", "property": "orbital make-up of the electronic states", "method": {"name": "r²SCAN, with Löwdin's projections of the states", "program": "our DFT code", "known_error": "In our tests on 61 crystals, our DFT code and VASP agreed within 0.05 eV on a centre and 1 point on a share nine times in ten, but another choice of orbitals often changes a share by 10 to 60% of itself, and typically moves a centre by 0.1 eV, or by 0.3 for an early metal's d and 0.7 for a metal's p."}, "notes": ["Our DFT code projects the states on free atoms' orbitals, made orthogonal by Löwdin's method, and our own script averages over energy, so counts and shares are approximate.", "The values leave out spin–orbit coupling."], "caution": "The crystal's structure or ground state is in some doubt; see the notes after the results.", "values": {"filled_shells": null, "shares_at_the_fermi_level_percent": null}, "structure": {"cell": {"a": 8.725, "c": 12.926}, "sites": [["La", "4c", 0, 0, 0], ["La", "16l", 0.1526, 0.6526, 0.143], ["Zn", "8h", 0.3553, 0.8553, 0], ["Te", "4a", 0, 0, 0.25]], "relaxed_in": "r²SCAN", "starting_structure": "a calculated one from the Alexandria database"}, "ground_state": {"method": "r²SCAN", "program": "our DFT code", "energy_above_hull_meV_per_atom": 43, "magnetic_order": "ferromagnetic", "kind_of_order_is_decided_in_this_method": false}, "notes_on_the_results": {"notes": ["A run for this analysis departs from the ground state's: a moment differs by 0.22 μB. So one of the two isn't converged, or they are in different states. For that reason its figures, which follow, don't count as the crystal's values. Filled states per atom, of the shells that this analysis covers, with their centre, and in brackets their mean energies around the 10% and the 90% mark: La 5d, 2.4 electrons at −1.42 eV (−4.33 to −0.24); La 4f, 0.1 electrons at −1.06 eV (−4.00 to −0.12); Zn 3d, 9.9 electrons at −7.09 eV (−7.15 to −7.04); Te 5s, 1.6 electrons at −12.16 eV (−12.32 to −11.71); Te 5p, 4.3 electrons at −3.97 eV (−4.52 to −3.06). Energies are from the Fermi level, and states are counted down to −12 eV, or −17 for La 5d, Zn 3d, Te 5s and Te 5p. A shell may have gaps between its marks, and a little weight in a distant band can pull either one far out. The d shell of La is wide enough to take in part of its neighbours' states, so its count can be too high. The f shell of La is empty in the free atom, so what is counted in it is mixed in from other states, and depends much on the projection.", "A run for this analysis departs from the ground state's: a moment differs by 0.22 μB. So one of the two isn't converged, or they are in different states. For that reason its figures, which follow, don't count as the crystal's values. States at the Fermi level, per eV and per atom of each element: La 5d 1.152, La 4f 0.144, Zn 3d 0.017, Te 5s 0.020 and Te 5p 0.104. So the states there are 73% La 5d, 9% La 4f, 1% Te 5p and 16% in other orbitals. The d shell of La is wide enough to take in part of its neighbours' states, so its share can be too high. The f shell of La is empty in the free atom, so its share depends much on the projection. All the states, of both spins, per eV and atom: 0.983 at the Fermi level. Below it they average 0.839 over 0.3 eV and 0.910 over 1.5 eV, and above it 1.301 and 1.420. Within 1.5 eV of the Fermi level, and averaged over about 0.1 eV, that density is highest (2.84) at the upper end of that range. It is lowest (0.67) at −1.15 eV.", "The remaining notes are on the crystal's structure and ground state.", "The magnetic order is undecided, since the lowest states are too close to rank with confidence. DFT often gives a metal weak moments that the real one lacks, so this one's may not be real."]}, "run_times": {"this_property": ["Our DFT code, r²SCAN single point with density of states, 4 runs (16 atoms, 10×10×10 k-mesh for the density of states, spin-polarised): from 2.1 min (6×6×6 k-mesh) to 3.8 min (9×9×9 k-mesh) on 16 vCPUs (AMD EPYC), summing to 12 min."]}}